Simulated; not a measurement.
{"material": "amorphous Si₇₃H₂₇ at 1.914 g/cm³", "family": "covalent amorphous films", "design": {"base": "Si", "second": "H", "second_percent": 27, "third": null, "third_percent": 0, "fourth": null, "fourth_percent": 0, "packing": 87}, "nominal_atomic_percent": {"H": 27.0, "Si": 73.0}, "method": "Learned potentials (NEPs) cooled 6 melts of about 126 atoms (starting temperature 2100 to 2400 K) at 4.7 to 84 K/ps, at the design's density. Of several coolings of each, the amorphous one of lowest energy was annealed by the learned potential PET-MAD. The amorphous ones were 6 from NEP89. r²SCAN+rVV10 then relaxed each glass's atoms at 0 K. Springs hindered gas molecules from forming while it was hot, and where there is Si they also hinder any O from bonding to C or H. The density is an input. So fast a quench leaves far more dangling bonds than a real film has, and the composition may really crystallise or unmix. VASP then calculated the cells in r²SCAN+rVV10 at one k-point, without spin. A cell counts as relaxed if no force is over 0.15 eV/Å. A learned potential proposes how the ions follow a strain or a field, and directions in which it slides are pinned. That can leave one cell's modulus a fifth too high. The moduli are Voigt's averages, an upper bound. Neighbours are counted within 0.4 Å of the sum of their covalent radii but not across four-membered rings, and their means are over the atoms other than hydrogen. The mean bond length averages each kind of bond's median, and leaves out bonds to hydrogen. The formation energy is from the elements' crystals and molecules, whose runs had their own cutoff and k-meshes, with no correction. The electrons' responses are plain r²SCAN's. The spectrum is of independent electrons on a finer mesh, with the empty bands raised by HSE06's shift. The index is at 633 nm, from ε∞ in a finite field, with that spectrum's dispersion. A defect's absorption can pull a cell's index below √ε∞.", "check_against_measurements": {"summary": "Against measurements on deposited films, at their measured densities, this method's mean error, and its root-mean-square error in a change, were: Young's modulus 15% high and 31% (9 cases, and 4 with no value); index 31% high and 76% (10 cases, and 7 with no value); dielectric constant κ 4% low and 23% (13 cases, and 1 with no value). Over amorphous materials of all sorts, they were 1% high and 2% for 50 bond lengths, and 1% high and 13% for 53 coordination numbers. The index did no better than predicting no change. No formation energy or thermal conductivity was compared.", "properties": {"Young's modulus": {"bar": "missed, with an error in a change of 31%, against a bar of 22% and 143% for predicting no change", "least_change_taken_as_resolved": "37%"}, "dielectric constant κ": {"bar": "missed, with an error in a change of 23%, against a bar of 15% and 40% for predicting no change", "least_change_taken_as_resolved": "27%"}, "mean bond length": {"bar": "missed, with an error in a change of 2.7% among films, against a bar of 2% and 22% for predicting no change", "least_change_taken_as_resolved": "4%"}, "mean coordination number": {"bar": "missed, with an error in a change of 13% (15% among films), against a bar of 10% and 69% for predicting no change", "least_change_taken_as_resolved": "17%"}}, "failed": {"refractive index": "an error in a change of 76%, against a bar of 3.5% and 18% for predicting no change"}}, "caution": "Some of these results are doubtful; see the notes after them.", "density_g_per_cm3": {"mean": 1.914, "standard_error": 0.0, "cells": 6}, "youngs_modulus_gpa": {"mean": 63.033, "standard_error": 1.609, "cells": 6}, "refractive_index": {"mean": 3.382, "standard_error": 0.02, "cells": 3}, "static_dielectric_constant": {"mean": 9.887, "standard_error": 0.289, "cells": 3}, "mean_coordination": {"mean": 3.993, "standard_error": 0.012, "cells": 6}, "mean_bond_length_angstrom": {"mean": 2.35, "standard_error": 0.004, "cells": 6}, "formation_energy_ev_per_atom": {"mean": 0.211, "standard_error": 0.005, "cells": 6}, "pressure_gpa": {"mean": 0.544, "standard_error": 0.303, "cells": 6}, "reuss_lower_bound_on_youngs_modulus_gpa": 58.142, "neighbours": {"H": {"Si": {"number": 1.01, "median_distance_angstrom": 1.494}}, "Si": {"H": {"number": 0.374, "median_distance_angstrom": 1.494}, "Si": {"number": 3.619, "median_distance_angstrom": 2.35}}}, "notes_on_the_results": {"known_limit": "A later test found that the cells of amorphous Si₇₃H₂₇ at 1.914 g/cm³ (a packing of 87) have partly unmixed. On average, Si is 92% of the atoms in a cell's richer half and 55% in the other, where a random mix would give about 79% and 67%. The means over the cells may therefore depend on their size, and needn't be a uniform film's. ", "remarks": ["Cell 3 gave no response to a field. Its ε∞ was very uneven or far too large, as a level in the gap can make it, and is left out.", "HSE06's highest filled and lowest empty levels at Γ, which may be a defect's, lie 1.68, 1.14, 0.81, 0.83 eV apart in the cells. It puts the six levels on each side of the gap 0.40 eV further apart, on average, than r²SCAN does.", "The cells' own indices are 3.412, 3.343, 3.393.", "These cells' mean spectrum absorbs at the index's wavelength (α is about 40,000 cm⁻¹), so that figure is the real part."]}, "run_times": ["melt and quenches on learned NEPs in LAMMPS, and an anneal on PET-MAD-S 1.6, 6 runs (125 to 126 atoms): 5,116 to 5,196 s each on 4 vCPUs (AMD EPYC).", "r²SCAN+rVV10 relaxation in VASP, 6 runs (125 to 126 atoms): 371 to 806 s each on 16 vCPUs (AMD EPYC, Intel Xeon).", "r²SCAN response to a field in VASP, 4 runs (125 to 126 atoms): 660 to 1,163 s each on 16 vCPUs (AMD EPYC, Intel Xeon).", "r²SCAN+rVV10 force constants in VASP, 4 runs (125 to 126 atoms): 527 to 681 s each on 16 vCPUs (AMD EPYC).", "r²SCAN+rVV10 elastic constants in VASP, 6 runs (125 to 126 atoms): 530 to 1,043 s each on 16 vCPUs (AMD EPYC, Intel Xeon).", "HSE06 levels in VASP, 4 runs (125 to 126 atoms): 103 to 147 s each on 16 vCPUs (AMD EPYC, Intel Xeon).", "r²SCAN optical spectrum in VASP, 4 runs (125 to 126 atoms): 356 to 466 s each on 16 vCPUs (AMD EPYC).", "r²SCAN response to a field in VASP (again, by damped steps, as the Born charges had missed their sum rule) (126 atoms): 2,106 s on 16 vCPUs (AMD EPYC)."]}